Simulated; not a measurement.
{"formula": "MgZn2Ga6", "space_group": "C2/c", "property": "relaxed structure and formation energy", "method": {"name": "r²SCAN", "program": "dft", "known_error": "On alloys and other crystals with few anions or none in our tests, it missed measured formation enthalpies by 0.05 eV per atom and volumes by 1.5% on average. Its competing phases and elements may have used any of our builds. Put on one zero, their energies agreed within 0.13 meV per atom in nine of ten, but about one magnetic run in fifty ended in another state."}, "notes": ["The hull is built from a list of measured and predicted phases of these elements, in the same method. Most of those were relaxed by a learned potential and then loosely by DFT, which in a few left the potential's cell as it was.", "The states at the Fermi level are averaged over about 0.1 eV.", "A label such as Ga1 counts that element's sites, in the structure's order.", "The formation energy is relative to hcp Mg, hcp Zn and α-Ga.", "Our list of phases has no other structure of this formula, so none was compared."], "values": {"formation_energy_eV_per_atom": 0.033, "energy_above_hull_meV_per_atom": 89, "cohesive_energy_eV_per_atom": 2.38, "band_gap_eV": 0.0, "states_at_fermi_level_per_eV_per_atom": 0.27, "unenhanced_sommerfeld_coefficient_mJ_per_K2_per_mol_of_atoms": 0.65, "density_g_per_cm3": 5.87, "volume_Å3_per_atom": 18.01, "magnetic_order": "none", "dimensions_of_bonding": 3, "is_polar": false, "nearest_neighbours_Å": {"Ga–Ga": 2.48, "Zn–Ga": 2.5, "Mg–Ga": 3.03}, "neighbours": {"Mg": "12 Ga at 3.03 to 3.29 Å and 2 Zn at 3.07 Å", "Zn": "7 Ga at 2.50 to 2.89 Å, 2 Zn at 3.01 Å and 1 Mg at 3.07 Å", "Ga1": "3 Zn (1 at 2.57 and 2 at 2.88 Å), 4 Ga at 2.58 to 2.84 Å and 1 Mg at 3.29 Å", "Ga2": "3 Ga (1 at 2.48, 1 at 2.58 and 1 at 2.67 Å), 2 Zn at 2.50 and 2.66 Å and 3 Mg (2 at 3.03 and 1 at 3.18 Å)", "Ga3": "5 Ga (2 at 2.58, 2 at 2.67 and 1 at 2.86 Å), 2 Zn at 2.70 and 2.89 Å and 2 Mg at 3.04 and 3.14 Å"}, "lowest_mixture_of_other_formulas": [{"formula": "Ga", "share_of_atoms": 0.49}, {"formula": "Mg2Zn11", "space_group": "Pm-3", "share_of_atoms": 0.263, "formation_energy_eV_per_atom": -0.084, "structure_is_from": "the Materials Project"}, {"formula": "Mg2Ga5", "space_group": "I4/mmm", "share_of_atoms": 0.247, "formation_energy_eV_per_atom": -0.137, "structure_is_from": "the Materials Project"}], "energy_above_that_mixture_meV_per_atom": 89}, "structure": {"cell": {"a": 11.269, "b": 12.065, "c": 5.422, "beta": 118.4}, "sites": [["Mg", "4e", 0, 0.144, 0.25], ["Zn", "8f", 0.2168, 0.4457, 0.355], ["Ga", "8f", 0.0195, 0.3899, 0.5282], ["Ga", "8f", 0.1249, 0.0988, 0.8725], ["Ga", "8f", 0.2324, 0.2664, 0.7238]], "relaxed_in": "r²SCAN", "before_relaxation": {"source": "a calculated one from the Alexandria database", "space_group": "C2/c", "cell": {"a": 11.33, "b": 12.071, "c": 5.352, "beta": 113.19}, "sites": [["Mg", "4e", 0, 0.1476, 0.25], ["Zn", "8f", 0.2002, 0.4633, 0.3291], ["Ga", "8f", 0.0158, 0.3764, 0.5175], ["Ga", "8f", 0.1219, 0.0935, 0.8617], ["Ga", "8f", 0.2438, 0.2669, 0.737]]}}, "notes_on_the_results": {"notes": ["DFT reaches this structure both by itself and after a learned potential has taken the relaxation's first steps. No distortion of lower symmetry was looked for, except any that an order of spins or orbitals brings, so the crystal may be unstable against one.", "No moments survive from a start with parallel spins."]}, "run_times": {"relaxation_and_ground_state": ["The learned potential PET-MAD, first guess at the structure, which DFT may not use (18 atoms): 11 s on 4 vCPUs (Intel Xeon).", "r²SCAN single point, 2 runs (18 atoms, 36 k-points, spin-polarised): 37 to 46 s each on 4 vCPUs (Intel Xeon).", "r²SCAN single point, 3 runs (18 atoms): from 10 s (105 k-points, light settings) to 41 s (288 k-points) on 16 vCPUs (Intel Xeon), summing to 81 s.", "r²SCAN relaxation, 5 runs (18 atoms): from 22 s (45 k-points, 7 steps) to 64 s (288 k-points, 7 steps) on 16 vCPUs (Intel Xeon), summing to 3.9 min.", "r²SCAN single point with band energies (18 atoms, 144 k-points, bands at 205 k-points): 77 s on 16 vCPUs (Intel Xeon).", "Together these used 1.8 vCPU-hours."]}}